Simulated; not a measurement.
{"formula": "ScAl3N4", "space_group": "Cm", "property": "core-level shift in X-ray photoemission", "of": {"line": "N 1s", "reference": "TiN, in space group 225"}, "method": {"name": "r²SCAN without spin–orbit coupling, with a core electron taken out of one atom in a supercell of 64 atoms, and the valence electrons relaxed (ΔSCF). Our own script subtracts the reference crystal's result", "program": "VASP 6.6.1, with our DFT code and pydefect 0.10.1 for a charged supercell's images", "known_error": "In our tests on 31 lines of mostly covalent crystals with a gap and no oxygen or halogen, it missed the measured shifts by 0.3 eV on average, usually too high, and by about 0.9 in diamond, AlN and ZnS, while in ionic oxides most shifts were about 1 eV too high."}, "notes": ["The hole leaves the supercell charged. The screening part includes a correction of +0.47 eV for its periodic images, with the electrons' permittivity of 4.7 to 4.9 that our DFT code gives in r²SCAN.", "Counted from the valence band's top, as the known error's measurements of such crystals are too, a shift tells as much of that top as of the atom's charge. Counted from the Fermi level, as most spectra are, the line would lie higher by up to that top's real distance from the conduction band. The top is r²SCAN's, whose error differs between kinds of state, so a small shift between two crystals with unlike tops may be the functional's.", "The sites of N are numbered as the structure lists them, and a value without a site is the mean over its atoms.", "A positive shift is a higher binding energy than the reference's. The initial-state part is from the level's depth in the ground state, and the screening part is positive where the hole is screened less well than in the reference. Satellites, vibrations and surfaces are left out.", "The level's depth is from the crystal's own cell, and the screening part from two runs of the supercell with the same settings, with the hole and without. There the hole's atom is a species of its own, and the others may have softer PAW files.", "The reference was calculated at its measured structure.", "The remaining notes are on the crystal's structure and ground state.", "The gap in r²SCAN is typically 20 to 30% too narrow, by our tests."], "values": {"binding_energy_from_the_valence_band_top_eV": 394.47, "binding_energy_shift_eV": -2.7, "initial_state_part_eV": -3.96, "screening_part_eV": 1.26, "binding_energy_from_the_valence_band_top_by_site_eV": {"N1": 394.41, "N2": 394.93, "N3": 394.02, "N4": 394.54}, "binding_energy_shift_by_site_eV": {"N1": -2.76, "N2": -2.24, "N3": -3.15, "N4": -2.63}, "initial_state_part_by_site_eV": {"N1": -4.04, "N2": -3.53, "N3": -4.38, "N4": -3.9}, "screening_part_by_site_eV": {"N1": 1.28, "N2": 1.29, "N3": 1.22, "N4": 1.27}, "counted_from": "the valence band's top", "reference_counted_from": "the Fermi level"}, "structure": {"cell": {"a": 11.564, "b": 3.205, "c": 5.596, "beta": 118.94}, "sites": [["Sc", "2a", 0, 0, 0], ["Al", "2a", 0.2402, 0, 0.8994], ["Al", "2a", 0.4946, 0, 0.4882], ["Al", "2a", 0.7479, 0, 0.4151], ["N", "2a", 0.052, 0, 0.6956], ["N", "2a", 0.3007, 0, 0.2941], ["N", "2a", 0.5628, 0, 0.2479], ["N", "2a", 0.7946, 0, 0.7943]], "relaxed_in": "r²SCAN", "starting_structure": "an ordered model of a disordered alloy, made by putting other elements into a structure from the Materials Project or the Crystallography Open Database and relaxing it with the learned potential PET-OMat"}, "ground_state": {"method": "r²SCAN", "program": "our DFT code", "energy_above_hull_meV_per_atom": 157, "magnetic_order": "none"}, "run_times": {"this_property": ["Our DFT code, r²SCAN DFPT permittivity and Born charges with their ground state (8 atoms, 96 k-points, further k-points of its own for the field's response): 9 s on 16 vCPUs (AMD EPYC).", "pydefect, image-charge correction: 2 s on 4 vCPUs (Intel Xeon).", "Its runs, timed or not, include those on its reference."]}}